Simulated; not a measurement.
{"film": "ScSi", "face": "ScSi(010)", "precursor": "Sc(Me-amd)Cp2", "co_reactants": ["Si2H6"], "abbreviations": {"HMe-amd": "N,N'-dimethylacetamidine, C4H10N2", "Me-amd": "N,N'-dimethylacetamidinate, C4H9N2", "CpH": "cyclopentadiene, C5H6", "Cp": "cyclopentadienyl, C5H5"}, "about": "A calculated cycle of thermal atomic layer deposition (ALD), in growth on one face of the film itself, so it says nothing of nucleation on another material. Its values are calculated, and use a measurement only where they say so. The precursor and the process may never have been tried, and volatility wasn't calculated. * marks an adsorbed species, (g) a gas and (s) a solid. Formulas show which atoms are joined, and no multiple bonds.", "caveat": "In rev-vdW-DF2's tests of this slab with Cl, CO and an adatom, a finer k-mesh than the energies' moved an energy of adsorption by up to 0.01 eV (0.6%), a wider cell (where the site was the same) by 0.007 eV (0.3%), and more held layers by 0.02 eV (1.1%), where the percentages are of those energies' mean size. Its low work function can bring the program's warning of density in the vacuum, but 7.5 Å more vacuum moved the energies of HN(CH₃)₂, CH₃ and Br by at most 0.001 eV (0.1% of their binding).", "series": ["Thermal ALD on ScSi(010) with Si2H6, in which the metal's precursor changes", "Thermal ALD on ScSi(010) from Sc(Me-amd)Cp2, in which the co-reactant changes", "Thermal ALD from Sc(Me-amd)Cp2 and Si2H6, in which the film or its face changes"], "conditions": "Sc(Me-amd)Cp2 at 10 Pa for 2 s, then Si2H6 at 100 Pa for 10 s, each followed by 5 s in vacuum.", "method": {"slab": "The slab was cut from the crystal at rev-vdW-DF2's lattice (a = 3.975, b = 9.870, c = 3.658 Å), and is 7.6 Å thick, with its lowest 50% of atoms held and Sc and Si outermost. In rev-vdW-DF2 it had the lowest surface energy of 26 endings of 9 low-index faces that aren't polar, each in its smallest cell, at chemical potentials midway between those of the film's equilibria with its two neighbouring solids.", "dft": "Plane-wave PAW DFT in our DFT code. Each adsorbed fragment and each step was calculated alone on a slab about 11 to 14 Å wide. Learned potentials proposed poses and paths, and rev-vdW-DF2 gave the structures and the adsorbates' harmonic vibrations. r²SCAN+rVV10, optB88-vdW and RPBE are single points on those. optB88-vdW is close kin to rev-vdW-DF2, so their agreement shows little. RPBE has no dispersion, and can leave a molecule unbound on those structures, which acts as a false barrier to its landing, so its kinetics means little for bulky precursors.", "network": "The steps were listed by rule: the loss of each ligand, the scissions of small fragments, chosen transfers of H and of ligands, and the ways to volatile products. A step outside that list may be faster. A metal complex or silane that any of our cycles doses is taken only in the pose in which it lands, even where a step makes it on the face. Some have a form that is lower by 0.2 to about 2 eV, so such a step can be far too slow. A larger ligand breaks down only by the one or two routes that a rough search with the learned potential PET-MAD found easiest, and takes H in one order. That choice matters: for one Ru precursor, adding other cycles' carbon fragments cut the growth 7 to 600 times, and the precursor's own deposition thousands of times.", "rates": "Harmonic transition-state theory, on the adsorbates' own modes less a saddle's lowest, with those under 50 cm⁻¹ raised to that, and ideal gases with their full entropy. There's no tunnelling, and equivalent paths count once. Diffusion and a molecule's landing in its adsorbed state are assumed to have no barrier. An atom joins or leaves a solid, with no barrier, as a bare adatom. On a flat face a lone one usually lies well above the solid, so the last ligand may leave more easily at a real step or island. A metal atom can also do so with one of the face's O, as at a kink, and in a further run with one halogen. Either can give etching, which may or may not be real. Where DFT's layers of a compound film's own elements, or of Al or Zn, gather into islands, atoms also pass straight between those and the solids, which can speed etching as well as growth, though a step's values are a lone adatom's. Other atoms first have to leave theirs.", "simulation": "Our own mean-field rate equations, with 15 sites a nm² and nothing fitted to measurements, ran from the clean face for up to 100 cycles. Residues can go on building up for thousands, so even a growth that isn't marked as still changing may later fall, or stop. By-products never return, one with a metal, Si or B but no C or H leaves no faster than its vapour pressure in that functional allows (where it isn't also a reactant, and the calculated solids and 100 Pa of O2 can make it up; RPBE's is often many powers of ten above the others', and can give false etching), and the face keeps its structure. In a cycle, residues stay on top and block the face, and a solid that their chemical potentials favour is only noted. The precursor was also run by itself, on the steps that all its cycles on this face share, and once more with its metal's carbides, nitrides, oxides and phosphides free to grow and one atomic layer of the film within reach. Any carbon of its own can also become graphite, with no barrier, in a third such run, and in no other. In those three its own O, and its N except on a nitride, are crowded as its other fragments are. No other solid has a surface of its own, so the model can miss the growth of an oxide that ends a real window. The cycles ended sooner only where they repeated exactly, or were very slow to integrate. Any others are marked as still changing if their deposit varied by over 5% plus 0.005 atoms a nm² in the last 30, unless they swing. A swing's mean can depend on the time steps. The metal and each calculated compound of the film's two elements can grow, with no barrier to nucleation or to mixing, though a bare metal atom reaches a compound only through its pure solid, and one atomic layer of the earlier film can react in each cycle, or in the whole of a reactant's run by itself. Many windows rest on that depth. Si or B that nothing takes up stays adsorbed, so its dose limits itself by assumption. Bare foreign adatoms that are under 1e-20 a site name no solid, unless the face also holds islands of them, or bare carbon chains.", "crowding": "A fragment's binding weakens as in DFT's layers of it, or of one with the same two or more atoms other than H, and steeply beyond the densest, which a small cell can make too sharp for a large ligand. Any other, and NH3, is raised by the layer's spreading pressure times its van der Waals footprint, and if it's volatile by at most its binding. Any attraction in DFT's layers is left out, unless single atoms gather into islands. A gas with a calculated vapour pressure counts as volatile above 1e-4 Pa, a sharp switch that can itself start or stop the growth. Only this cycle's own layers lend their curves, so another cycle on this face may crowd the same fragment differently. A molecule that may lie on top of the layer takes almost no room, so one that evaporates slowly can pile up past a layer. A metal complex's saddle is raised as its reactants are, and any other by the mean of its two sides. There are no hydrogen bonds between unlike species, so NH3 and H2O are hindered too much. In 5678 of our rev-vdW-DF2 calculations of a fragment or a saddle in a layer of another, made after this rule was chosen, the mean rise was 0.52 eV, and 0.80 eV by this rule, whose mean error was 0.50 eV (77% of the rises' mean size). 40% of those layers were of O, CO, Cl or F, and 75% on pure metals. A full layer can jam, since a step's products need their whole size in it, which can give a false lack of growth. Growth can be very sensitive to those sizes: making one residue 7% smaller cut one cycle's a hundredfold, and giving fragments that differ only in H their own sizes, in place of one, moved some onsets by over 200 K, in several functionals alike. The model also assumes that H crowds only H, that bare metal atoms crowd only each other, that a co-reactant's own O, N, halogen, Si, B, Al or Zn species crowd only each other (but for O beside a halide or oxide precursor), and that all the rest crowd each other. In DFT's layers those groups do crowd each other. The assumption stands in for a real layer's defects and for reactions on top of it, so the groups' amounts can add up to more than a real face holds. One further run has a single group. Where a layer was calculated in two cells, and its lone fragment binds more strongly in the wider one than in the narrower, that gain is left out, as is any smaller repulsion."}, "checks_against_measurements": ["This model missed our pass mark against published processes (70% of each outcome right, and temperatures within 50 K, better than guessing their median and 75% in order). So did an earlier version, whose cases guided its changes. It ran at its own doses, on flat faces, and is fitted to no case, but wasn't built blind to any. Growth counted, self-limited or not, at any temperature that the paper tried, unless one foreign solid stayed favoured. The figures are rev-vdW-DF2's. Its new cases are too few for a pass. Of 6 processes that grew the metal, it grew it in 3, but all of those are just old cases with one more dose. In 6 that grew an oxide or a nitride, it grew no metal, but nothing else either. For 7 precursors, its temperatures of decomposition were a mean 219 K from the published ones (42% of the absolute temperature; +162 K with its sign), or 120 K (23%; +40 K) if their carbon can become graphite, against 85 K for guessing their median. Many of the published ones are only upper bounds, and one is disputed. On the old cases, which are no test of the changes, it grew the metal in 19 of the 24 that did (RPBE in 4, and rev-vdW-DF2 in 2 if every adsorbate crowds every other), and wrongly in 3 of the 11 that didn't. It was off by 78 K (16%; +58 K) in 18 lowest reported temperatures of growth, against 47 K for guessing, and by 267 K (50%; +255 K) in 8 of decomposition, or 126 K (24%; +37 K) with graphite, against 86 K. Temperatures outside 50 to 650 °C count as those ends, and without graphite 9 of the 15 precursors didn't decompose below 650 °C. Most of the processes that grew the metal burn the ligands of Ru, Rh or Ir, and none confirms the model's growth from a chloride, or of a silicide or an aluminide.", "The model also missed our pass mark on published processes for Co, Cu, Ni, Pt, W and four nitrides, with no silicide or aluminide among them. They were listed beforehand, but the model was then changed after runs on closely related cycles, and a few weren't calculated. In rev-vdW-DF2 it grew the metal in 13 of 15 that did (7 if every adsorbate crowds every other, and 4 in RPBE), though two of those were only a Cu precursor's own decomposition. The count stayed at 13 until more of nitrogen's steps were added, which made it 14, but that came after these results had been seen, so the gain is no test. It grew the metal in just 2 of 12 more that had been set aside as poorer tests. It grew a conducting nitride in 2 of 10 that did, and only from 450 °C. Of 28 that gave an oxide, another nitride or nothing, it wrongly grew the conductor in 11 (4 with that crowding), and nothing in 14. With O₂ or O₃ as the only co-reactant, all 12 processes of Co, Cu, Ni and W really gave oxides, but it gave the metal in 7. It was off by a mean 122 K (23% of the absolute temperature; +89 K with its sign) in 11 lowest reported temperatures of growth, most of all on the nitrides, against 79 K for guessing their median. In 11 temperatures of decomposition, many only bounds and none on Cu or Ni, it was off by 264 K (51%; +264 K), or 135 K (26%; +84 K) with graphite, against 66 K. Those figures count as 650 °C the 2 that didn't grow below that, and the 7 that didn't decompose (1 with graphite).", "Against the tabulated enthalpies of 26 whole reactions of 12 precursors (halides, carbonyls and RuO₄), for each molecule of precursor, the mean absolute error was 1.57 eV (47% of the mean size) in rev-vdW-DF2, 1.59 (47%) in r²SCAN+rVV10, 1.94 (57%) in optB88-vdW and 1.76 (52%) in RPBE. Every one was too far uphill in every method, so the methods' spread doesn't show this error. VASP repeated three of them in all but RPBE, and was a further 0.05 to 0.36 eV uphill (2% to 13% of the error). In rev-vdW-DF2, 93 differences between them of over 0.3 eV (5.1 on average) were 15% off, and 95% had the right sign. So rev-vdW-DF2 missed our pass mark (0.5 eV and 15%). For 3 that burn two precursors' ligands, the mean absolute error was 5.53 eV (8.9% of the mean size) in rev-vdW-DF2, 4.46 (7.1%) in r²SCAN+rVV10, 5.67 (9.1%) in optB88-vdW and 4.88 (7.8%) in RPBE. So rev-vdW-DF2 missed our pass mark (the same).", "Against 15 barriers of small molecules on Ru, Rh, Ir and NiAl, derived from measurements (three are those of functionals that match molecular beams, one of them RPBE), the mean absolute error was 0.41 eV (46% of the mean size) in rev-vdW-DF2, 0.50 (55%) in r²SCAN+rVV10, 0.35 (39%) in optB88-vdW and 0.16 (18%) in RPBE. On average rev-vdW-DF2 put the 7 from the gas 0.56 eV (77%) too low, the 5 splittings on the surface 0.29 eV (31%) too low and the 3 recombinations 0.28 eV (22%) too high. In rev-vdW-DF2, 29 differences between them of over 0.2 eV (0.87 on average) were 58% off, and 86% had the right sign. So rev-vdW-DF2 missed our pass mark (0.2 eV and 25%, with differences under 50% off and 85% right in sign). RPBE met it. Trends between faces are barely tested. No measured case had a halogen, a precursor or a large ligand, or was on Mo or a silicide.", "Against 9 binding energies of H, O and small molecules on Ru, Rh and Ir, derived from measurements, the mean absolute error was 0.33 eV (29% of the mean size) in rev-vdW-DF2, 0.49 (43%) in r²SCAN+rVV10, 0.33 (29%) in optB88-vdW and 0.29 (25%) in RPBE. In rev-vdW-DF2, all of them were too strong. RPBE's error is mostly that of NH₃ and two alkanes, which it binds too weakly or not at all. In rev-vdW-DF2, 7 differences between them of over 0.2 eV (0.61 on average) were 25% off, and 100% had the right sign. So rev-vdW-DF2 missed our pass mark (0.2 eV and 25%, with differences under 50% off and 85% right in sign). Trends between faces are barely tested. No measured case had a halogen, a precursor or a large ligand, or was on Mo or a compound."], "this_network": {"fragments": 87, "steps": {"with a saddle": 125, "with no saddle on their lowest proposed path": 3, "with an estimated top": 3, "left out for want of a value": 1}, "layers": 18, "left_out": ["Sc(Me-amd)Cp2* + H* → ScCp2* + HMe-amd*"]}, "how_steps_are_given": "Each functional's list is the reaction energy and the barrier (electronic, in eV), and log10 of the rate constant per second at 200, 300 and 400 °C. All are for the bare face, and count from reactants that lie apart, so crowding changes them. A rate is the constant times each reactant's coverage, and a landing's is for one site at its dose's pressure. The bonds and the prefactor are rev-vdW-DF2's, and the prefactor goes with the electronic barrier at 300 °C. The lists of fastest steps rank only scissions, chosen transfers and desorption, and not additions or most other reverse steps, which may be faster.", "cycle": {"simulation": "rev-vdW-DF2's at 400 °C", "outcome": "no growth of ScSi, with solid SiC favoured", "route": "A closed route for one unit of film, which doesn't run at any useful rate. It's pieced together from the commonest steps in any of that simulation's cycles, with a preference for taking up a co-reactant and for ordinary by-products.", "net": {"reaction": "Sc(Me-amd)Cp2(g) + 1/2 Si2H6(g) → ScSi(s) + 5/2 CpH(g) + 3/2 HCN(g) + 11/4 H2(g) + 1/4 N2(g)", "agreement": "The functionals disagree on the sign at 300 °C, where they differ by up to 1.77 eV, or 190% of its mean size.", "by_other_methods": {"about": "Enthalpy at 298 K, partly from measurement. The gases and the solid's free atoms are in each method, in Gaussians, with rev-vdW-DF2's vibrations. The atoms condense by their elements' measured enthalpies of sublimation (CRC Handbook, 2000), and a compound forms from its elements in rev-vdW-DF2. It has no spin–orbit coupling, whose lowering of a heavy atom would put deposition further downhill. No rate or simulation uses it. Against the tabulated enthalpies of 12 reductions of gaseous halides and oxides by H₂, the mean absolute error was 0.46 eV (20% of the mean size) in ωB97M-V, 0.55 (23%) in ωB97M(2) and 0.35 (15%) in CCSD(T). So ωB97M-V missed our pass mark (0.5 eV and 15%). On the 26 reactions by which the slabs' methods were checked, the mean absolute error was 0.72 eV (21% of the mean size) in ωB97M-V, 0.85 (25%) in ωB97M(2) and 0.32 (9.4%) in CCSD(T). On the 3 that burn ligands, the mean absolute error was 1.68 eV (2.7% of the mean size) in ωB97M-V, 1.68 (2.7%) in ωB97M(2) and 0.32 (2.1%) in CCSD(T) (on the 1 that gave a value). No scored case had Rh or Ir.", "enthalpy_at_25_°C_eV": {"CCSD(T)": 5.07, "ωB97M-V": 5.09, "ωB97M(2)": 5.08}}}, "doses": [{"dose": "Sc(Me-amd)Cp2", "sum": "5/4 Sc(Me-amd)Cp2(g) + Si* → ScSi(s) + 1/4 Sc(CH3NC(CH3)NCH2)* + 5/2 CpH(g) + 1/2 cyclo[CCCCHCH]* + 3/2 HCN(g) + 17/8 H2(g) + 1/2 N*", "steps": [{"step": "Sc(Me-amd)Cp2(g) → Sc(Me-amd)Cp2*", "times": "5/4", "rev-vdW-DF2": [-2.62, 0.0, 3.7, 3.7, 3.6], "r²SCAN+rVV10": [-2.67, 0.0, 3.7, 3.7, 3.6], "optB88-vdW": [-2.8, 0.0, 3.7, 3.7, 3.6], "RPBE": [0.06, 0.06, -6.1, -5.9, -5.7]}, {"step": "Sc(Me-amd)Cp2* → Sc(Me-amd)(Cp)* + (Cp)*", "times": "5/4", "rev-vdW-DF2": [-0.71, 0.1, 12.4, 12.6, 12.7], "r²SCAN+rVV10": [-0.68, 0.09, 12.5, 12.6, 12.7], "optB88-vdW": [-0.67, 0.07, 12.7, 12.8, 12.9], "RPBE": [-1.14, 0.0, 13.0, 13.1, 13.1], "bonds_at_the_saddle": "Sc–C 3.10 Å", "log10_prefactor": 13.4}, {"step": "Sc(Me-amd)(Cp)* → Sc(Me-amd)* + (Cp)*", "times": "5/4", "rev-vdW-DF2": [1.22, 1.71, -4.7, -1.6, 0.6], "r²SCAN+rVV10": [1.19, 1.7, -4.5, -1.5, 0.7], "optB88-vdW": [1.2, 1.64, -3.9, -0.9, 1.2], "RPBE": [1.04, 1.59, -3.4, -0.5, 1.5], "bonds_at_the_saddle": "Sc–C 3.18 Å", "log10_prefactor": 13.5}, {"step": "Sc(Me-amd)* → Sc(CH3NC(CH3)NCH2)* + H*", "times": "5/4", "rev-vdW-DF2": [0.11, 1.01, 3.6, 5.2, 6.3], "r²SCAN+rVV10": [0.11, 1.07, 2.9, 4.6, 5.8], "optB88-vdW": [0.07, 1.01, 3.6, 5.2, 6.3], "RPBE": [0.16, 1.1, 2.6, 4.4, 5.6], "bonds_at_the_saddle": "C–H 1.71 Å", "log10_prefactor": 14.1}, {"step": "Sc(CH3NC(CH3)NCH2)* → Sc* + CH3NC(CH3)NCH2*", "rev-vdW-DF2": [1.33, 1.63, -4.8, -1.7, 0.4], "r²SCAN+rVV10": [1.5, 1.83, -6.8, -3.5, -1.1], "optB88-vdW": [1.31, 1.59, -4.3, -1.4, 0.7], "RPBE": [1.13, 1.56, -4.0, -1.1, 0.9], "bonds_at_the_saddle": "Sc–N 4.23 Å", "log10_prefactor": 12.6}, {"step": "CH3NC(CH3)NCH2* → CH3NC(CH3)N* + CH2*", "rev-vdW-DF2": [-0.04, 1.3, 0.6, 2.9, 4.5], "r²SCAN+rVV10": [-0.09, 1.41, -0.6, 1.9, 3.7], "optB88-vdW": [-0.08, 1.22, 1.4, 3.6, 5.1], "RPBE": [-0.13, 0.7, 3.0, 4.7], "bonds_at_the_saddle": "C–N 2.28 Å", "log10_prefactor": 14.3}, {"step": "CH3NC(CH3)N* → CH3CNCH3* + N*", "rev-vdW-DF2": [1.04, 1.6, 3.4, 4.7], "r²SCAN+rVV10": [0.6, 1.09, 1.1, 3.0, 4.3], "optB88-vdW": [0.5, 1.04, 1.5, 3.3, 4.6], "RPBE": [0.79, 1.46, -2.9, -0.3, 1.5], "bonds_at_the_saddle": "C–N 1.95 Å", "log10_prefactor": 12.5}, {"step": "CH3CNCH3* → CH3NCCH2* + H*", "rev-vdW-DF2": [-0.31, 0.74, 5.6, 6.7, 7.4], "r²SCAN+rVV10": [-0.33, 0.8, 5.0, 6.1, 7.0], "optB88-vdW": [-0.32, 0.76, 5.4, 6.5, 7.3], "RPBE": [0.05, 1.14, 1.3, 3.1, 4.4], "bonds_at_the_saddle": "C–H 1.71 Å", "log10_prefactor": 13.1}, {"step": "CH3NCCH2* → CH3NCCH* + H*", "rev-vdW-DF2": [-0.14, 0.87, 5.5, 6.9, 7.8], "r²SCAN+rVV10": [-0.17, 0.9, 5.1, 6.6, 7.6], "optB88-vdW": [-0.21, 0.82, 6.0, 7.3, 8.2], "RPBE": [-0.19, 0.87, 5.4, 6.8, 7.8], "bonds_at_the_saddle": "C–H 1.86 Å", "log10_prefactor": 14.5}, {"step": "CH3NCCH* → CH3N* + CHC*", "rev-vdW-DF2": [0.88, 1.4, -0.9, 1.6, 3.3], "r²SCAN+rVV10": [0.93, 1.47, -1.7, 0.9, 2.8], "optB88-vdW": [0.81, 1.34, -0.3, 2.1, 3.7], "RPBE": [0.96, 1.49, -1.9, 0.7, 2.6], "bonds_at_the_saddle": "C–N 2.18 Å", "log10_prefactor": 13.8}, {"step": "CH3N* → CH2N* + H*", "rev-vdW-DF2": [-0.01, 0.71, 7.3, 8.3, 9.0], "r²SCAN+rVV10": [-0.01, 0.77, 6.7, 7.8, 8.6], "optB88-vdW": [-0.07, 0.71, 7.2, 8.3, 9.0], "RPBE": [-0.14, 0.65, 7.9, 8.8, 9.5], "bonds_at_the_saddle": "C–H 1.69 Å", "log10_prefactor": 14.5}, {"step": "CH2N* → HCN* + H*", "rev-vdW-DF2": [0.19, 0.78, 5.9, 7.1, 7.9], "r²SCAN+rVV10": [0.18, 0.86, 5.0, 6.4, 7.3], "optB88-vdW": [0.11, 0.78, 5.9, 7.1, 7.9], "RPBE": [0.17, 0.87, 4.9, 6.3, 7.2], "bonds_at_the_saddle": "C–H 1.60 Å", "log10_prefactor": 13.9}, {"step": "CHC* → C2* + H*", "rev-vdW-DF2": [-0.18, 0.83, 5.2, 6.5, 7.5], "r²SCAN+rVV10": [-0.22, 0.86, 4.8, 6.2, 7.2], "optB88-vdW": [-0.19, 0.89, 4.5, 6.0, 7.0], "RPBE": [-0.1, 0.98, 3.6, 5.2, 6.3], "bonds_at_the_saddle": "C–H 1.62 Å", "log10_prefactor": 13.8}, {"step": "CH2* → CH* + H*", "rev-vdW-DF2": [-0.17, 0.93, 4.3, 5.8, 6.9], "r²SCAN+rVV10": [-0.21, 1.01, 3.5, 5.1, 6.3], "optB88-vdW": [-0.22, 0.93, 4.3, 5.8, 6.9], "RPBE": [-0.18, 1.0, 3.5, 5.2, 6.3], "bonds_at_the_saddle": "C–H 1.65 Å", "log10_prefactor": 14.0}, {"step": "C2* + CH* → CHCC*", "times": "1/2", "rev-vdW-DF2": [-0.28, 1.09, 1.1, 3.1, 4.6], "r²SCAN+rVV10": [-0.22, 1.19, 0.0, 2.2, 3.8], "optB88-vdW": [-0.27, 1.14, 0.6, 2.7, 4.2], "RPBE": [-0.32, 1.17, 0.3, 2.4, 4.0], "bonds_at_the_saddle": "C–C 2.10 Å", "log10_prefactor": 12.7}, {"step": "CH* → C* + H*", "times": "1/2", "rev-vdW-DF2": [0.51, 1.23, 0.9, 3.0, 4.5], "r²SCAN+rVV10": [0.59, 1.33, -0.1, 2.2, 3.8], "optB88-vdW": [0.5, 1.21, 1.2, 3.2, 4.7], "RPBE": [0.7, 0.3, 2.5, 4.1], "bonds_at_the_saddle": "C–H 1.84 Å", "log10_prefactor": 13.8}, {"step": "(Cp)* + H* → CpH*", "times": "5/2", "rev-vdW-DF2": [0.98, 1.2, 0.1, 2.3, 3.9], "r²SCAN+rVV10": [1.05, 1.3, -1.0, 1.4, 3.1], "optB88-vdW": [1.03, 1.28, -0.8, 1.6, 3.3], "RPBE": [1.17, 1.3, -1.0, 1.5, 3.2], "bonds_at_the_saddle": "C–H 1.38 Å", "log10_prefactor": 12.9}, {"step": "CpH* → CpH(g)", "times": "5/2", "rev-vdW-DF2": [1.43, 1.43, 1.7, 4.3, 6.1], "r²SCAN+rVV10": [1.5, 1.5, 0.9, 3.7, 5.6], "optB88-vdW": [1.49, 1.49, 1.0, 3.8, 5.7], "RPBE": [0.31, 0.31, 13.0, 13.1, 13.1], "log10_prefactor": 16.9}, {"step": "CHCC* + H* → CHCHC*", "times": "1/2", "rev-vdW-DF2": [-0.42, 1.19, 0.1, 2.3, 3.8], "r²SCAN+rVV10": [-0.43, -1.0, 1.4, 3.1], "optB88-vdW": [-0.4, 1.25, -0.5, 1.8, 3.4], "RPBE": [-0.47, 1.26, -0.6, 1.7, 3.3], "bonds_at_the_saddle": "C–H 1.62 Å", "log10_prefactor": 12.8}, {"step": "CHCHC* + C2* → CCHCHCC*", "times": "1/2", "rev-vdW-DF2": [0.15, 1.11, 0.4, 2.5, 4.0], "r²SCAN+rVV10": [0.25, 1.2, -0.5, 1.7, 3.3], "optB88-vdW": [0.23, 1.18, -0.3, 1.9, 3.5], "RPBE": [0.22, 1.22, -0.7, 1.6, 3.2], "bonds_at_the_saddle": "C–C 1.92 Å", "log10_prefactor": 12.3}, {"step": "CCHCHCC* → cyclo[CCCCHCH]*", "times": "1/2", "rev-vdW-DF2": [-0.82, 0.22, 10.2, 10.7, 11.0], "r²SCAN+rVV10": [-0.88, 0.27, 9.8, 10.3, 10.7], "optB88-vdW": [-0.79, 0.23, 10.2, 10.6, 11.0], "RPBE": [-0.9, 0.24, 10.1, 10.6, 10.9], "bonds_at_the_saddle": "C–C 2.30 Å", "log10_prefactor": 12.6}, {"step": "C* + N* → CN*", "times": "1/2", "rev-vdW-DF2": [-0.91, 1.04, 2.2, 4.1, 5.5], "r²SCAN+rVV10": [-1.04, 1.02, 2.4, 4.3, 5.6], "optB88-vdW": [-0.96, 1.01, 2.5, 4.4, 5.7], "RPBE": [-1.39, 0.86, 4.1, 5.7, 6.8], "bonds_at_the_saddle": "C–N 2.06 Å", "log10_prefactor": 13.2}, {"step": "CN* + H* → HCN*", "times": "1/2", "rev-vdW-DF2": [0.59, 1.15, 0.8, 2.9, 4.3], "r²SCAN+rVV10": [0.69, 1.25, -0.4, 1.9, 3.5], "optB88-vdW": [0.64, 1.23, -0.2, 2.1, 3.7], "RPBE": [0.65, 1.23, -0.1, 2.1, 3.7], "bonds_at_the_saddle": "C–H 1.42 Å", "log10_prefactor": 13.0}, {"step": "HCN* → HCN(g)", "times": "3/2", "rev-vdW-DF2": [1.78, 1.78, -2.2, 1.1, 3.3], "r²SCAN+rVV10": [1.89, 1.89, -3.3, 0.1, 2.5], "optB88-vdW": [1.86, 1.86, -3.0, 0.3, 2.7], "RPBE": [1.28, 1.28, 3.1, 5.4, 7.0], "log10_prefactor": 16.7}, {"step": "2 H* → H2*", "times": "17/8", "rev-vdW-DF2": [0.55, 1.13, 2.1, 4.2, 5.7], "r²SCAN+rVV10": [0.62, 1.21, 1.3, 3.5, 5.1], "optB88-vdW": [0.6, 1.19, 1.5, 3.7, 5.2], "RPBE": [0.55, 1.19, 1.5, 3.7, 5.2], "bonds_at_the_saddle": "H–H 1.36 Å", "log10_prefactor": 14.1}, {"step": "H2* → H2(g)", "times": "17/8", "rev-vdW-DF2": [0.22, 0.22, 11.9, 12.1, 12.3], "r²SCAN+rVV10": [0.24, 0.24, 11.7, 11.9, 12.1], "optB88-vdW": [0.22, 0.22, 11.8, 12.1, 12.2], "RPBE": [0.05, 0.05, 13.0, 13.1, 13.1], "log10_prefactor": 14.0}, {"step": "Sc* → Sc(s)"}, {"step": "Sc(s) + Si* → ScSi(s)"}]}, {"dose": "Si2H6", "sum": "1/4 Sc(CH3NC(CH3)NCH2)* + 1/2 cyclo[CCCCHCH]* + 1/2 Si2H6(g) + 1/2 N* → 1/4 Sc(Me-amd)Cp2(g) + 5/8 H2(g) + 1/4 N2(g) + Si*", "steps": [{"step": "Si2H6(g) → Si2H6*", "times": "1/2", "rev-vdW-DF2": [-1.84, 0.0, 5.0, 5.0, 4.9], "r²SCAN+rVV10": [-1.93, 0.0, 5.0, 5.0, 4.9], "optB88-vdW": [-1.88, 0.0, 5.0, 5.0, 4.9], "RPBE": [-0.96, 0.0, 5.0, 5.0, 4.9]}, {"step": "Si2H6* → SiH3SiH2* + H*", "times": "1/2", "rev-vdW-DF2": [-0.35, 0.22, 11.2, 11.5, 11.8], "r²SCAN+rVV10": [-0.36, 0.27, 10.7, 11.1, 11.4], "optB88-vdW": [-0.38, 0.26, 10.7, 11.1, 11.5], "RPBE": [-0.38, 0.26, 10.7, 11.1, 11.4], "bonds_at_the_saddle": "Si–H 2.04 Å", "log10_prefactor": 13.5}, {"step": "SiH3SiH2* → SiH2* + SiH3*", "times": "1/2", "rev-vdW-DF2": [-0.04, 0.67, 6.1, 7.1, 7.9], "r²SCAN+rVV10": [-0.05, 0.7, 5.7, 6.9, 7.7], "optB88-vdW": [0.02, 0.8, 4.6, 6.0, 6.9], "RPBE": [-0.07, 0.84, 4.2, 5.6, 6.6], "bonds_at_the_saddle": "Si–Si 2.65 Å", "log10_prefactor": 13.0}, {"step": "SiH3* → SiH2* + H*", "times": "1/2", "rev-vdW-DF2": [-0.17, 0.23, 10.7, 10.9, 11.1], "r²SCAN+rVV10": [-0.18, 0.24, 10.5, 10.8, 11.0], "optB88-vdW": [-0.1, 0.31, 9.8, 10.2, 10.5], "RPBE": [-0.03, 0.41, 8.7, 9.3, 9.7], "bonds_at_the_saddle": "Si–H 1.97 Å", "log10_prefactor": 12.9}, {"step": "SiH2* → SiH* + H*", "rev-vdW-DF2": [-0.46, 0.2, 11.2, 11.6, 11.8], "r²SCAN+rVV10": [0.22, 11.0, 11.4, 11.7], "optB88-vdW": [-0.5, 0.22, 11.1, 11.5, 11.7], "RPBE": [-0.5, 0.22, 11.0, 11.4, 11.7], "bonds_at_the_saddle": "Si–H 2.05 Å", "log10_prefactor": 13.3}, {"step": "SiH* → Si* + H*", "rev-vdW-DF2": [-0.17, 0.4, 9.0, 9.7, 10.2], "r²SCAN+rVV10": [-0.24, 0.42, 8.8, 9.5, 10.1], "optB88-vdW": [-0.21, 0.41, 8.9, 9.6, 10.1], "RPBE": [-0.25, 0.41, 8.9, 9.6, 10.2], "bonds_at_the_saddle": "Si–H 2.40 Å", "log10_prefactor": 13.2}, {"step": "Sc(CH3NC(CH3)NCH2)* + H* → Sc(Me-amd)*", "times": "1/4", "rev-vdW-DF2": [-0.11, 0.89, 3.4, 5.0, 6.1], "r²SCAN+rVV10": [-0.11, 0.97, 2.6, 4.4, 5.6], "optB88-vdW": [-0.07, 0.94, 2.9, 4.6, 5.8], "RPBE": [-0.16, 0.94, 2.9, 4.6, 5.8], "bonds_at_the_saddle": "C–H 1.71 Å", "log10_prefactor": 12.9}, {"step": "cyclo[CCCCHCH]* + H* → cyclo[CCCHCHCH]*", "times": "1/2", "rev-vdW-DF2": [-0.27, 1.11, 0.7, 2.8, 4.3], "r²SCAN+rVV10": [-0.25, 1.17, 0.1, 2.3, 3.8], "optB88-vdW": [-0.2, 1.18, 0.0, 2.2, 3.7], "RPBE": [-0.27, 1.17, 0.2, 2.3, 3.9], "bonds_at_the_saddle": "C–H 1.66 Å", "log10_prefactor": 12.6}, {"step": "cyclo[CCCHCHCH]* + H* → cyclo[CCHCHCHCH]*", "times": "1/2", "rev-vdW-DF2": [-0.13, 1.08, 1.9, 3.9, 5.3], "r²SCAN+rVV10": [-0.09, 1.16, 1.1, 3.2, 4.7], "optB88-vdW": [-0.15, 1.11, 1.6, 3.7, 5.1], "RPBE": [-0.4, 1.15, 1.1, 3.2, 4.7], "bonds_at_the_saddle": "C–H 1.82 Å", "log10_prefactor": 13.4}, {"step": "cyclo[CCHCHCHCH]* + H* → (Cp)*", "times": "1/2", "rev-vdW-DF2": [-0.44, 1.13, 1.2, 3.3, 4.8], "r²SCAN+rVV10": [-0.42, 1.24, 0.0, 2.3, 3.9], "optB88-vdW": [-0.38, 1.25, 0.0, 2.3, 3.9], "RPBE": [-0.47, 1.26, -0.1, 2.2, 3.8], "bonds_at_the_saddle": "C–H 1.59 Å", "log10_prefactor": 13.2}, {"step": "Sc(Me-amd)* + (Cp)* → Sc(Me-amd)(Cp)*", "times": "1/4", "rev-vdW-DF2": [-1.22, 0.49, 7.9, 8.8, 9.4], "r²SCAN+rVV10": [-1.19, 0.51, 7.8, 8.6, 9.3], "optB88-vdW": [-1.2, 0.44, 8.5, 9.2, 9.8], "RPBE": [-1.04, 0.55, 7.3, 8.2, 8.9], "bonds_at_the_saddle": "Sc–C 3.18 Å", "log10_prefactor": 13.1}, {"step": "Sc(Me-amd)(Cp)* + (Cp)* → Sc(Me-amd)Cp2*", "times": "1/4", "rev-vdW-DF2": [0.71, 0.81, 2.7, 4.3, 5.3], "r²SCAN+rVV10": [0.68, 0.78, 3.1, 4.6, 5.6], "optB88-vdW": [0.67, 0.74, 3.5, 4.9, 5.8], "RPBE": [1.14, 1.14, -1.2, 1.0, 2.6], "bonds_at_the_saddle": "Sc–C 3.10 Å", "log10_prefactor": 11.4}, {"step": "Sc(Me-amd)Cp2* → Sc(Me-amd)Cp2(g)", "times": "1/4", "rev-vdW-DF2": [2.62, 2.62, -5.8, -0.9, 2.4], "r²SCAN+rVV10": [2.67, 2.67, -6.3, -1.4, 2.0], "optB88-vdW": [2.8, 2.8, -7.7, -2.6, 1.0], "RPBE": [-0.06, 0.0, 13.0, 13.1, 13.1], "log10_prefactor": 22.1}, {"step": "2 H* → H2*", "times": "5/8", "values": "as above"}, {"step": "H2* → H2(g)", "times": "5/8", "values": "as above"}, {"step": "2 N* → N2*", "times": "1/4", "note": "Its lowest proposed path had no saddle. Any further barrier is the height of a pose on that path over the lowest one.", "rev-vdW-DF2": [1.14, -0.7, 1.8, 3.6], "r²SCAN+rVV10": [1.19, 1.27, -0.4, 2.1, 3.8], "optB88-vdW": [1.19, 1.34, -1.2, 1.4, 3.2], "RPBE": [0.78, 1.22, 0.1, 2.5, 4.1], "log10_prefactor": 13.2}, {"step": "N2* → N2(g)", "times": "1/4", "rev-vdW-DF2": [0.76, 0.76, 8.2, 9.5, 10.4], "r²SCAN+rVV10": [0.73, 0.73, 8.6, 9.8, 10.7], "optB88-vdW": [0.82, 0.82, 7.6, 9.0, 10.0], "RPBE": [0.24, 0.24, 13.0, 13.1, 13.1], "log10_prefactor": 16.2}]}]}, "competing_reactions": {"fastest_steps_of_each_reactant_and_ligand": {"Sc(Me-amd)Cp2*": [{"step": "Sc(Me-amd)Cp2* → Sc(Me-amd)(Cp)* + (Cp)*", "values": "as above"}, {"step": "Sc(Me-amd)Cp2* → Sc(cyclo[CCHCHCHCH])(Me-amd)(Cp)* + H*", "rev-vdW-DF2": [-0.24, 0.94, 5.0, 6.5, 7.5], "r²SCAN+rVV10": [-0.31, 0.99, 4.4, 6.0, 7.2], "optB88-vdW": [-0.29, 0.95, 4.9, 6.4, 7.5], "RPBE": [-0.32, 0.95, 4.9, 6.4, 7.5], "bonds_at_the_saddle": "C–H 1.67 Å", "log10_prefactor": 14.7}, {"step": "Sc(Me-amd)Cp2* → ScCp2* + Me-amd*", "rev-vdW-DF2": [-0.17, 0.87, 4.5, 6.2, 7.3], "r²SCAN+rVV10": [-0.22, 0.84, 4.9, 6.5, 7.6], "optB88-vdW": [-0.09, 0.85, 4.7, 6.3, 7.5], "RPBE": [-0.82, 0.54, 8.1, 9.1, 9.8], "bonds_at_the_saddle": "Sc–N 2.65 Å", "log10_prefactor": 13.8}, {"step": "Sc(Me-amd)Cp2* → Sc(Me-amd)Cp2(g)", "values": "as above"}], "Si2H6*": [{"step": "Si2H6* → SiH3SiH2* + H*", "values": "as above"}, {"step": "Si2H6* → 2 SiH3*", "rev-vdW-DF2": [-0.21, 8.1, 9.0, 9.7], "r²SCAN+rVV10": [-0.23, 0.62, 7.0, 8.1, 8.9], "optB88-vdW": [-0.27, 8.1, 9.1, 9.7], "RPBE": [-0.43, 0.45, 8.8, 9.7, 10.2], "bonds_at_the_saddle": "Si–Si 3.72 Å", "log10_prefactor": 13.6}, {"step": "Si2H6* → Si2H6(g)", "rev-vdW-DF2": [1.84, 1.84, -2.3, 1.1, 3.5], "r²SCAN+rVV10": [1.93, 1.93, -3.2, 0.4, 2.9], "optB88-vdW": [1.88, 1.88, -2.7, 0.8, 3.2], "RPBE": [0.96, 0.96, 7.0, 8.8, 10.1], "log10_prefactor": 17.3}], "Me-amd*": [{"step": "Me-amd* → CH3NC(CH3)NCH2* + H*", "rev-vdW-DF2": [0.45, 1.42, -0.4, 1.9, 3.6], "r²SCAN+rVV10": [0.49, 1.54, -1.6, 0.9, 2.7], "optB88-vdW": [0.4, 1.45, -0.7, 1.7, 3.4], "RPBE": [0.57, 1.53, -1.6, 0.9, 2.7], "bonds_at_the_saddle": "C–H 1.84 Å", "log10_prefactor": 14.4}, {"step": "Me-amd* → CH3CNCH3* + CH3N*", "rev-vdW-DF2": [0.76, 1.65, -4.0, -1.2, 0.8], "r²SCAN+rVV10": [0.86, 1.8, -5.7, -2.6, -0.3], "optB88-vdW": [0.73, 1.56, -3.2, -0.5, 1.5], "RPBE": [0.98, 2.02, -8.0, -4.5, -2.0], "bonds_at_the_saddle": "N–C 2.12 Å", "log10_prefactor": 13.3}], "(Cp)*": [{"step": "(Cp)* → cyclo[CCHCHCHCH]* + H*", "rev-vdW-DF2": [0.44, 1.57, -2.5, 0.2, 2.0], "r²SCAN+rVV10": [0.42, 1.66, -3.5, -0.7, 1.3], "optB88-vdW": [0.38, 1.62, -3.1, -0.3, 1.6], "RPBE": [0.47, 1.72, -4.1, -1.2, 0.8], "bonds_at_the_saddle": "C–H 1.59 Å", "log10_prefactor": 13.9}]}, "the_precursor_alone": {"about": "One dose and purge of the precursor on the clean face at 400 °C, in rev-vdW-DF2's simulation.", "gases_given_off_less_taken_up_per_nm2": {"H2(g)": 3.6, "Sc(Me-amd)Cp2(g)": -0.86, "CpH(g)": 0.0084}, "left_on_each_nm2": {"cyclo[CCCCHCH]*": 1.3, "N*": 0.48, "Sc(Me-amd)(Cp)*": 0.41, "CN*": 0.39, "CHCC*": 0.27, "C*": 0.11}, "one_of_its_routes": "Sc(Me-amd)Cp2(g) → Sc(Me-amd)(Cp)* + cyclo[CCCCHCH]* + 3/2 H2(g)", "steps": [{"step": "Sc(Me-amd)Cp2(g) → Sc(Me-amd)Cp2*", "values": "as above"}, {"step": "Sc(Me-amd)Cp2* → Sc(Me-amd)(Cp)* + (Cp)*", "values": "as above"}, {"step": "(Cp)* → cyclo[CCHCHCHCH]* + H*", "values": "as above"}, {"step": "cyclo[CCHCHCHCH]* → cyclo[CCCHCHCH]* + H*", "rev-vdW-DF2": [0.13, 1.21, 2.5, 4.4, 5.8], "r²SCAN+rVV10": [0.09, 1.25, 2.1, 4.1, 5.5], "optB88-vdW": [0.15, 1.26, 2.0, 4.0, 5.4], "RPBE": [0.4, 1.56, -1.2, 1.3, 3.1], "bonds_at_the_saddle": "C–H 1.82 Å", "log10_prefactor": 15.0}, {"step": "cyclo[CCCHCHCH]* → cyclo[CCCCHCH]* + H*", "rev-vdW-DF2": [0.27, 1.38, -0.9, 1.5, 3.1], "r²SCAN+rVV10": [0.25, 1.43, -1.4, 1.0, 2.8], "optB88-vdW": [0.2, 1.38, -0.9, 1.5, 3.1], "RPBE": [0.27, 1.43, -1.4, 1.0, 2.7], "bonds_at_the_saddle": "C–H 1.66 Å", "log10_prefactor": 13.6}, {"step": "2 H* → H2*", "times": "3/2", "values": "as above"}, {"step": "H2* → H2(g)", "times": "3/2", "values": "as above"}]}, "by_thermodynamics": {"about": "Each reactant's most favourable overall reaction by itself or with the film, whatever its rate, among the calculated solids and this network's gases, by rev-vdW-DF2's free energy at 300 °C.", "Sc(Me-amd)Cp2": {"reaction": "21/2 ScSi(s) + Sc(Me-amd)Cp2(g) → 19/2 ScH2(s) + 2 ScN(s) + 21/2 SiC(s) + 7/2 C(s)", "agreement": "The functionals agree on the sign at 300 °C, where they differ by up to 9.52 eV, or 87% of its mean size."}, "Si2H6": {"reaction": "Si2H6(g) → 2 Si(s) + 3 H2(g)"}}, "decomposition_in_the_gas": {"method": "Single points in Gaussian bases in our DFT code, on PBE0-D3(BJ) structures, for the single steps that a search with the learned potential OrbMol-v2 found likeliest. Saddles have transition-state theory's rates, and bonds that break without one a ceiling, from rejoining at every collision. The rates are for 10 Pa of the vapour in 100 Pa of N2, and are forward ones alone, so less is lost where the products rejoin. Surfaces, chains and routes of several steps aren't counted, and can be far faster. Against 5 measured rates of silanes' and aluminium alkyls' eliminations at high pressure, the rates were off by a mean factor of 18.1 in ωB97M-V, 19.8 in PBE0-D3(BJ) and 86.0 in r²SCAN-D4. As free-energy barriers, in ωB97M-V, 8 differences between them of over 0.2 eV (0.68 on average) were 29% off, and 100% had the right sign. So ωB97M-V missed our pass mark (tenfold, with differences under 50% off and 85% right in sign). No transition metal's rate was checked, nor the slowing at low pressure. These rates aren't in the simulation.", "Sc(Me-amd)Cp2": {"fastest_at_400_°C": "Sc(Me-amd)Cp2 → Sc(CH3)Cp2 + CH3NCNCH3", "doubts": ["The total lacks Sc(Me-amd)Cp2 → ScHCp2 + CH3NC(CH3)NCH2, which has no rate but may be faster."], "log10 of a ceiling on the calculated channels' forward rate per second at 200, 300 and 400 °C": {"ωB97M-V": [-14.4, -9.5, -6.1], "PBE0-D3(BJ)": [-13.9, -8.6, -5.5], "r²SCAN-D4": [-12.3, -7.7, -4.3], "ωB97M(2)": [-14.4, -9.6, -6.1], "CCSD(T)": [-14.2, -9.4, -6.0]}}, "Si2H6": {"fastest_at_400_°C": "Si2H6 → SiH4 + SiH2", "doubts": ["Some of these results are doubtful; see the notes after them."], "log10 of the calculated channels' forward rate per second at 200, 300 and 400 °C": {"ωB97M-V": [-7.6, -3.8, -1.2], "PBE0-D3(BJ)": [-9.8, -5.4, -2.5], "r²SCAN-D4": [-9.9, -5.5, -2.6], "ωB97M(2)": [-8.0, -4.1, -1.5], "CCSD(T)": [-8.0, -4.1, -1.5]}, "notes_on_the_results": {"doubts": ["This molecule is one of the check's. At 327 °C and high pressure, ωB97M-V's rate for single molecules is 25 times too fast."]}}}}, "simulated_growth": {"about": "Simulated every 25 °C. Growth is the metal's atoms a nm² in the last cycle, and counts from 0.15. It's unlimited, as in chemical vapour deposition, if it's over 30 or if a dose of the precursor by itself still deposits over a quarter as much after 200 to 1,900 s of it, on the shared steps, which lack any traps or routes that this cycle's add. That deposit may then still be changing, by tenfold or more. What one reactant deposits otherwise is named at about that share, and etching is a net loss of the metal. Such rates assume an endless supply of gas. Self-limited growth needn't be saturated, since the cycle may clear the residues that stop a reactant by itself. A window is where growth is self-limited, the metal's share of the deposit is within 9 at.% of the film's, the precursor doesn't go on depositing with its residues, and no foreign solid is named. One is named only if it's favoured at the end of every dose (in unlimited growth, of the precursor's), among the elements and the incomplete set of compounds, nearly all binary, that were calculated. The face also has to hold over one atom a nm² of each of its foreign elements, even if only in whole ligands, so a solid may be favoured within a window too. Of several, the one that gains most for each of its atoms is named, though another may be more stable. All four functionals put every checked deposition from a halide, a carbonyl or RuO4 too far uphill, by about half of its enthalpy's mean size, so a lack of growth, or etching, may be false even where they agree.", "doubt": "As the precursor lands, a ligand already lets go of much of its hold on the metal, so its binding includes that, and its first barriers aren't those of the whole molecule. Whether a search finds such a form is partly chance, and can make similar precursors' binding differ by over 2 eV. The precursor's carbon has no sink in the model's main runs, so any that stays shuts the face, and limits the growth by assumption. A lack of deposition by the precursor alone, or a window's upper end, is therefore no sign that it's stable. In the other limit, if its carbon can also become graphite with no barrier, which may be too easy, the precursor alone first goes on depositing at 450 °C in rev-vdW-DF2. Only bare C atoms and chains become graphite, so any other fragments can jam the face, and delay that by over 100 K.", "rev-vdW-DF2": {"outcomes": {"50 to 650 °C": "no growth of ScSi, with solid SiC favoured"}, "°C": [100, 150, 200, 250, 300, 350, 400], "Sc in a cycle": [0, 0, 0, 0, 0.005, 0, 0], "Si in a cycle": [0, 0, 0, 0, 0.005, 0, 0], "Sc from the precursor alone, with no sink for its carbon": [0, 0, 0, 0, 0, 0.026, 0], "Sc from the precursor alone, if its residues can form solids, and its carbon graphite, with no barrier": [0, 0, 0, 0, 0, 0.021, 0.049], "C left in broken ligands by its first dose": [0, 0.0077, 0.18, 2.8, 5.8, 6.4, 8.1], "at_400_°C_where_the_cycles_give_no_growth": {"left_on_each_nm2": {"Si*": 18, "cyclo[CCCCHCH]*": 2.6, "N*": 1.6, "C2*": 0.53}, "most_limiting_step": "The face is still slowly filling with C, of which the doses remove less than they bring."}}, "r²SCAN+rVV10": {"outcomes": {"50 °C": "no growth of ScSi", "75 to 650 °C": "no growth of ScSi, with solid SiC favoured"}, "°C": [100, 150, 200, 250, 300, 350, 400], "Sc in a cycle": [0, 0, 0, 0, 0, 0, 0], "Si in a cycle": [0, 0, 0, 0, 0, 0, 0], "Sc from the precursor alone, with no sink for its carbon": [0, 0, 0, 0, 0, 0, 0.0099], "Sc from the precursor alone, if its residues can form solids, and its carbon graphite, with no barrier": [0, 0, 0, 0, 0, 0, 0.014], "C left in broken ligands by its first dose": [0, 0, 0.07, 0.87, 5.6, 7.5, 11], "at_400_°C_where_the_cycles_give_no_growth": {"left_on_each_nm2": {"Si*": 16, "cyclo[CCCCHCH]*": 2.3, "N*": 2.1, "Sc(cyclo[CCHCHCHCH])(Cp)*": 0.25}, "most_limiting_step": "None was confirmed. Making Sc(cyclo[CCHCHCHCH])(Cp)* → Sc(Cp)* + cyclo[CCHCHCHCH]* ten times faster both ways raises the growth a few cycles later from 0.0009 to 0.0025, the most of 18 tried that pile up no residue, but that gain fades. Over the last 20 of 200 more cycles the mean growth is 0.00011 with that haste, and 0.00043 without. No other step was followed so long."}}, "optB88-vdW": {"outcomes": {"50 to 650 °C": "no growth of ScSi, with solid SiC favoured"}, "°C": [100, 150, 200, 250, 300, 350, 400], "Sc in a cycle": [0, 0, 0, 0, 0, 0, 0], "Si in a cycle": [0, 0, 0, 0, 0, 0, 0], "Sc from the precursor alone, with no sink for its carbon": [0, 0, 0, 0, 0, 0.026, 0], "Sc from the precursor alone, if its residues can form solids, and its carbon graphite, with no barrier": [0, 0, 0, 0, 0, 0.029, 0.0052], "C left in broken ligands by its first dose": [0, 0.015, 0.2, 1.9, 6.1, 6.8, 8.9], "at_400_°C_where_the_cycles_give_no_growth": {"left_on_each_nm2": {"Si*": 16, "cyclo[CCCCHCH]*": 2.1, "N*": 1.9, "C2*": 1.2}, "most_limiting_step": "(Cp)* → cyclo[CCHCHCHCH]* + H*, in the dose and purge of Sc(Me-amd)Cp2. Its barrier on the bare face is 1.62 eV. Made ten times faster both ways, it raises the growth a few cycles later from 2.3e-06 to 7.3e-06, the most of 34 tried that pile up no residue. Over the last 20 of 200 more cycles the mean growth is 5e-06 with that haste, and 1.6e-06 without."}}, "RPBE": {"outcomes": {"50 to 650 °C": "no growth of ScSi"}, "°C": [100, 150, 200, 250, 300, 350, 400], "Sc in a cycle": [0, 0, 0, 0, 0, 0, 0], "Si in a cycle": [0, 0, 0, 0, 0, 0, 0], "Sc from the precursor alone, with no sink for its carbon": [0, 0, 0, 0, 0, 0, 0], "Sc from the precursor alone, if its residues can form solids, and its carbon graphite, with no barrier": [0, 0, 0, 0, 0, 0, 0], "C left in broken ligands by its first dose": [0, 0, 0, 0, 0, 0, 0], "at_400_°C_where_the_cycles_give_no_growth": {"left_on_each_nm2": {"Si*": 14}, "most_limiting_step": "Sc(Me-amd)Cp2* → Sc(Me-amd)(Cp)* + (Cp)*, in the dose and purge of Sc(Me-amd)Cp2. Its barrier on the bare face is 0.00 eV. Made ten times faster both ways, it raises the growth a few cycles later from 2.9e-05 to 5.3e-05, the most of 34 tried that pile up no residue. Over the last 20 of 200 more cycles the mean growth is 5e-05 with that haste, and 2.8e-05 without."}}, "rev-vdW-DF2, if every adsorbate crowds every other": {"50 to 250 °C": "no growth of ScSi", "275 to 450 °C": "no growth of ScSi, with solid SiC favoured", "475 to 650 °C": "no growth of ScSi"}}, "one_simulated_cycle": {"about": "Cycle 100 of rev-vdW-DF2's simulation at 400 °C, on each nm². Only the largest amounts are given.", "doses": [{"dose": "Sc(Me-amd)Cp2", "gases_given_off_less_taken_up": {}, "left_after_its_purge": {"Si*": 18, "cyclo[CCCCHCH]*": 2.6, "N*": 1.6, "C2*": 0.53, "CHCC*": 0.3}, "change_in_solids": {}}, {"dose": "Si2H6", "gases_given_off_less_taken_up": {}, "left_after_its_purge": {"Si*": 18, "cyclo[CCCCHCH]*": 2.6, "N*": 1.6, "C2*": 0.53, "CHCC*": 0.3}, "change_in_solids": {}}]}, "simulated_window_up_to_400_°C": {"rev-vdW-DF2": "none", "r²SCAN+rVV10": "none", "optB88-vdW": "none", "RPBE": "none", "agreement": "No functional has one.", "rev-vdW-DF2, if every adsorbate crowds every other": "none"}}